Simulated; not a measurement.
{"formula": "Ni5Se8", "space_group": "F-43m", "property": "plasma frequency and Fermi velocity", "method": {"name": "r²SCAN", "program": "The DFT code and BoltzTraP2 26.3.1", "known_error": "In our tests on 28 metals, its plasma frequencies missed the measured ones by 13% in the median and were mostly too high, most of all in the magnets Fe and FeSn, at 1.7 and 2.6 times the measured."}, "notes": ["BoltzTraP2 interpolated the bands from 45 irreducible k-points. The sums over the Fermi surface are at 300 K, without spin–orbit coupling. The plasma frequency is Drude's, unscreened. All electrons are taken to have one mean free path λ, which isn't calculated. Correlations that make electrons heavier are left out."], "values": {"plasma_frequency_eV": 2.94, "rms_fermi_velocity_1e5_m_per_s": 3.35, "resistivity_times_mean_free_path_1e-16_ohm_m2": 20.8}, "structure": {"cell": {"a": 9.891}, "sites": [["Ni", "4a", 0, 0, 0], ["Ni", "16e", 0.3778, 0.3778, 0.3778], ["Se", "16e", 0.1339, 0.1339, 0.1339], ["Se", "16e", 0.6164, 0.6164, 0.6164]], "relaxed_in": "r²SCAN", "starting_structure": "a calculated one from the Alexandria database"}, "ground_state": {"method": "r²SCAN", "program": "dft", "energy_above_hull_meV_per_atom": 13, "magnetic_order": "none"}, "notes_on_the_results": {"notes": ["On their own k-mesh, these sums have 0.55 states per eV and atom at the Fermi level."]}, "run_times": {"this_property": ["r²SCAN single point with band energies, 2 runs (13 atoms, 6×6×6 k-mesh): 24 s (bands at 20 k-points) and 32 s (bands at 45 k-points) on 4 vCPUs (AMD EPYC).", "r²SCAN single point with band energies (13 atoms, 6×6×6 k-mesh, bands at 320 k-points): 61 s on 16 vCPUs (AMD EPYC).", "BoltzTraP2, band interpolation and Boltzmann transport, 2 runs (13 atoms, 7 bands): 4 s (20 irreducible k-points) and 4 s (45 irreducible k-points) on 4 vCPUs (AMD EPYC).", "Together these used 21 vCPU-minutes."]}}